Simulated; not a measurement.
{"material": "P-62m Pd₂Si(11-21) on Pnnm CuSe₂(010)", "family": "joints between two conductors", "design": {"substrate": "CuSe2", "film": "Pd2Si", "fit": 1}, "method": "One abrupt interface between two stoichiometric slabs in vacuum, at 0 K, with the film strained to the substrate. Indices are on the axes of each space group's standard setting. Each crystal was relaxed beforehand in r²SCAN+rVV10 in VASP. The learned potential PET-MAD ranked its faces and endings, and with D3 chose the arrangement, and but for magnetic metals and some other magnets set the film's thinning and inner displacements and each slab's far face, which DFT holds as they are. r²SCAN+rVV10 in our DFT code (PAW, 480 eV, dipole correction) relaxed up to 6 Å on each side of the interface, and the same atoms of each slab alone, for up to three pairs of endings. The values are those of the pair with the highest work of separation less the cost of its two cuts, which is the potential's less what the bare slabs gain in DFT.", "check_against_measurements": {"summary": "The works were compared with published values for 30 pairs. The 6 pairs of solid elements, whose values rest on estimated surface energies, were 0.27 J/m² off (root mean square), but the 24 of a metal on a carbide, nitride or boride, mostly measured as liquid drops and then raised by 28% (the median by which the solid metals' calculated surface energies exceed their liquids' measured surface tensions), were 1.3 J/m² too high on average, and their differences hardly beat predicting none (1.15 against 1.26 J/m²). The work functions of 41 faces, nearly all of elements, were 0.31 eV off, and 0.11 eV too low on average. Works between other compounds, and the distance, are unchecked. About a fifth of the library was added after this comparison: most of its magnets, ordered alloys and semimetals, every crystal of over 24 atoms, and those with Pr, Nd or a noble gas.", "properties": {"work of separation": {"bar": "missed, with an error in a change of 1.18 J/m², against a bar of 0.45 and 1.44 for predicting no change", "least_change_taken_as_resolved": "1.45 J/m²"}, "contact potential": {"bar": "missed, with an error in a change of 0.41 eV, against a bar of 0.30 and 0.82 for predicting no change", "least_change_taken_as_resolved": "0.45 eV"}}}, "warnings": ["Nothing tests how far the two crystals would react in time, or whether this interface could be grown. Other faces, endings or oxygen contents can give very different values."], "caution": "Some of these results are doubtful; see the notes after them.", "substrate": {"formula": "CuSe2", "space_group": "Pnnm", "lattice_lengths_A": [5.006, 6.195, 3.737], "face": "(010)", "cells_in_the_ending": 1, "outer_planes_before_relaxing": "Se, Cu at 0.7 Å, Se at 1.4 Å", "on_the_relaxed_bare_face": "each element's outermost atom lies at a depth of 0.0 Å for Se and 0.9 Å for Cu", "bare_work_function_eV": 5.19}, "film": {"formula": "Pd2Si", "space_group": "P-62m", "lattice_lengths_A": [6.466, 6.466, 3.492], "face": "(11-21)", "cells_in_the_ending": 1, "outer_planes_before_relaxing": "Pd₂Si₂, Pd₃ at 0.6 Å, PdSi at 1.2 Å, Pd₂Si₂ at 2.5 Å", "on_the_relaxed_bare_face": "each element's outermost atom lies at a depth of 0.0 Å for Si and 0.0 Å for Pd", "note": "The lattice lengths are the unstrained crystal's, and the bare levels the strained film's.", "bare_work_function_eV": 5.08}, "fit": "3 cells of Pd₂Si(11-21) on 8 of CuSe₂(010), with [1-100] along [201], in 149.7 Å² and 231 atoms; the film is strained by −1.8% and −4.6% in the plane and +4.4% along its normal", "values": {"work_of_separation_J_per_m2": 1.06, "shortest_distance_across_A": 2.3, "contact_potential_eV": -0.11}, "standard_errors": {}, "definitions": {"work_of_separation_J_per_m2": "The energy to part the interface into two relaxed slabs, with the film still strained.", "shortest_distance_across_A": "The shortest distance between an atom of the substrate and one of the film.", "contact_potential_eV": "The film's work function less the substrate's, on the bare faces that join."}, "search": ["the learned potential PET-MAD, with D3's dispersion, relaxed 32 placings, and has a work of separation of 1.22 J/m² for this one", "CuSe₂ ends, before relaxing and in one cell of its face, in Se, Cu at 0.7 Å, Se at 1.4 Å", "Pd₂Si ends, before relaxing and in one cell of its face, in Pd₂Si₂, Pd₃ at 0.6 Å, PdSi at 1.2 Å, Pd₂Si₂ at 2.5 Å"], "other_endings": [], "bonding": "shortest distance across 2.30 Å (Si–Se, the film's atom first); contacts within 1.17 times their covalent radii and 0.7 Å of both atoms' shortest: Si–Se 2.7 per nm² at 2.30–2.35 Å, Pd–Se 7.3 per nm² at 2.46–2.94 Å, Si–Cu 0.7 per nm² at 2.52 Å, Pd–Cu 1.3 per nm² at 2.98–3.05 Å", "structure": {"cell_A": [[3.737, 10.012, 0.0], [-14.949, 0.0, 0.0], [0.0, 0.0, 38.4]], "symbols": "Se Cu Se Se Cu Se Se Cu Se Se Cu Se Se Cu Se Se Cu Se Se Cu Se Se Cu Se Se Cu Se Se Cu Se Se Cu Se Se Cu Se Se Cu Se Se Cu Se Se Cu Se Se Cu Se Se Cu Se Se Cu Se Se Cu Se Se Cu Se Se Cu Se Se Cu Se Se Cu Se Se Cu Se Se Cu Se Se Cu Se Se Cu Se Se Cu Se Se Cu Se Se Cu Se Se Cu Se Se Cu Se Si Pd Pd Pd Pd Pd Pd Si Si Si Pd Pd Pd Pd Pd Pd Si Si Si Pd Pd Pd Pd Pd Pd Si Si Si Pd Pd Pd Pd Pd Pd Si Si Si Pd Pd Pd Pd Pd Pd Si Si Si Pd Pd Pd Pd Pd Pd Si Si Si Pd Pd Pd Pd Pd Pd Si Si Si Pd Pd Pd Pd Pd Pd Si Si Si Pd Pd Pd Pd Pd Pd Si Si Si Pd Pd Pd Pd Pd Pd Si Si Si Pd Pd Pd Pd Pd Pd Si Si Si Pd Pd Pd Pd Pd Pd Si Si Si Pd Pd Pd Pd Pd Pd Si Si Si Pd Pd Pd Pd Pd Pd Si Si Si Pd Pd Pd Pd Pd Pd Si Si", "substrate_atoms": 96, "positions_from_the_learned_potential_A": [[-11.22, 3.91, 7.33], [-9.35, 2.55, 8.24], [-11.22, 0.89, 8.6], [-9.35, 3.47, 10.52], [-11.22, 0.02, 11.16], [-9.35, 1.56, 11.89], [-11.19, 4.12, 13.58], [-9.32, 2.55, 14.33], [-11.17, 1.0, 15.02], [-9.31, 3.52, 16.72], [-11.26, 0.24, 17.41], [-9.76, 1.97, 18.52], [-11.22, 8.92, 7.33], [-9.35, 7.56, 8.24], [-11.22, 5.89, 8.6], [-9.35, 8.47, 10.52], [-11.22, 5.03, 11.16], [-9.35, 6.57, 11.89], [-11.19, 9.08, 13.58], [-9.32, 7.57, 14.33], [-11.22, 6.03, 14.96], [-9.22, 8.49, 16.81], [-11.17, 5.14, 17.31], [-9.15, 6.39, 17.94], [-7.48, 3.91, 7.33], [-5.61, 2.55, 8.24], [-7.48, 0.89, 8.6], [-5.61, 3.47, 10.52], [-7.48, 0.02, 11.16], [-5.61, 1.56, 11.89], [-7.48, 4.09, 13.56], [-5.61, 2.41, 14.23], [-7.52, 0.9, 15.07], [-5.58, 3.26, 16.49], [-3.64, 9.98, 17.4], [-5.62, 1.45, 18.15], [-7.48, 8.92, 7.33], [-5.61, 7.56, 8.24], [-7.48, 5.89, 8.6], [-5.61, 8.47, 10.52], [-7.48, 5.03, 11.16], [-5.61, 6.57, 11.89], [-7.43, 9.1, 13.67], [-5.6, 7.46, 14.16], [-7.41, 6.01, 14.95], [-5.68, 8.72, 17.56], [-7.33, 4.86, 17.08], [-5.38, 5.48, 18.59], [-3.75, 3.91, 7.33], [-1.88, 2.55, 8.24], [-3.74, 0.89, 8.6], [-1.87, 3.47, 10.52], [-3.74, 0.02, 11.16], [-1.87, 1.56, 11.89], [-3.75, 4.05, 13.55], [-1.88, 2.52, 14.3], [-3.73, 0.84, 15.09], [-1.71, 3.24, 16.7], [-0.24, 9.74, 17.44], [-1.71, 1.3, 18.6], [-3.75, 8.92, 7.33], [-1.88, 7.56, 8.24], [-3.74, 5.89, 8.6], [-1.87, 8.47, 10.52], [-3.74, 5.03, 11.16], [-1.87, 6.57, 11.89], [-3.79, 9.05, 13.65], [-1.9, 7.49, 14.3], [-3.79, 5.92, 14.98], [-2.03, 8.21, 16.72], [-3.59, 4.62, 17.04], [-1.94, 6.2, 18.08], [-0.01, 3.91, 7.33], [-13.09, 2.55, 8.24], [-0.01, 0.89, 8.6], [-13.09, 3.47, 10.52], [-0.01, 0.02, 11.16], [-13.08, 1.56, 11.89], [0.01, 4.08, 13.54], [-13.06, 2.55, 14.29], [-0.01, 0.95, 14.96], [-13.01, 3.59, 16.64], [-11.23, 9.76, 17.09], [-13.23, 1.55, 17.88], [-0.01, 8.92, 7.33], [1.86, 7.56, 8.24], [-0.01, 5.89, 8.6], [1.86, 8.47, 10.52], [-0.01, 5.03, 11.16], [1.86, 6.57, 11.89], [-0.01, 9.06, 13.6], [1.86, 7.55, 14.31], [-0.01, 5.97, 14.91], [1.74, 8.47, 16.78], [-0.03, 4.96, 17.13], [1.76, 6.44, 18.19], [-5.97, 1.46, 30.95], [-3.81, 0.63, 31.07], [2.44, 9.68, 30.5], [-1.98, 4.15, 30.58], [-1.0, 6.77, 30.58], [1.75, 6.44, 29.92], [0.3, 2.56, 29.92], [0.34, 8.59, 29.98], [-2.15, 1.9, 29.98], [-11.01, 9.1, 28.74], [-6.32, 1.58, 28.49], [-3.76, 0.59, 28.15], [1.74, 8.44, 28.01], [-1.03, 1.05, 28.01], [-0.79, 7.52, 27.77], [-2.32, 3.42, 27.78], [-2.22, 9.56, 27.33], [-4.72, 2.86, 27.33], [1.63, 9.97, 26.16], [-11.06, 9.11, 26.17], [-6.06, 1.47, 25.66], [-0.57, 9.3, 25.6], [-3.32, 1.93, 25.6], [-0.59, 1.65, 25.18], [1.66, 7.67, 25.22], [-2.05, 3.8, 24.91], [-0.82, 7.07, 24.9], [-4.5, 0.85, 23.74], [1.44, 10.0, 23.67], [-10.96, 9.07, 23.24], [-0.49, 3.58, 23.11], [0.53, 6.16, 23.14], [-3.0, 2.58, 22.8], [-0.78, 8.51, 22.72], [1.88, 7.99, 22.47], [-0.74, 1.3, 22.45], [-0.62, 5.18, 21.2], [-4.65, 0.85, 21.25], [1.57, 9.83, 20.83], [-11.49, 7.7, 20.66], [-14.44, 0.35, 20.63], [0.86, 7.02, 20.45], [-0.6, 2.88, 20.38], [-0.52, 8.97, 19.82], [-3.02, 2.23, 20.29], [-8.46, 8.13, 30.95], [-6.3, 7.31, 31.07], [-3.78, 6.35, 30.5], [-8.21, 0.81, 30.58], [-7.22, 3.44, 30.58], [-4.48, 3.1, 29.92], [-2.19, 9.23, 29.92], [-5.89, 5.25, 29.98], [-4.65, 8.57, 29.98], [-2.29, 5.76, 28.74], [-8.81, 8.25, 28.49], [-6.25, 7.26, 28.15], [-4.49, 5.1, 28.01], [-3.52, 7.72, 28.01], [-7.02, 4.18, 27.77], [-8.55, 0.08, 27.78], [-8.45, 6.22, 27.33], [-7.21, 9.53, 27.33], [-4.6, 6.63, 26.16], [-2.34, 5.77, 26.17], [-8.55, 8.14, 25.66], [-6.8, 5.97, 25.6], [-5.81, 8.61, 25.6], [-3.08, 8.32, 25.21], [-4.56, 4.36, 25.17], [-8.24, 0.43, 24.97], [-7.02, 3.71, 24.94], [-6.98, 7.56, 23.76], [-4.75, 6.72, 23.62], [-2.21, 5.79, 23.17], [-6.68, 0.19, 23.15], [-5.73, 2.84, 23.1], [-5.49, 9.35, 22.92], [-7.01, 5.25, 22.84], [-4.44, 4.69, 22.42], [-3.18, 8.0, 22.31], [-6.88, 1.72, 21.24], [-7.05, 7.72, 21.25], [-4.55, 6.77, 20.74], [-2.86, 4.51, 20.67], [-1.83, 7.08, 20.43], [-5.34, 3.34, 20.19], [-3.14, 9.45, 20.26], [-6.77, 5.53, 20.42], [-5.47, 8.84, 19.83], [0.26, 4.8, 30.95], [-12.53, 3.97, 31.07], [-10.01, 3.01, 30.5], [-10.7, 7.48, 30.58], [-13.45, 0.1, 30.58], [-6.97, 9.77, 29.92], [-8.42, 5.89, 29.92], [-12.12, 1.91, 29.98], [-10.87, 5.23, 29.98], [-8.51, 2.42, 28.74], [-0.09, 4.92, 28.49], [-12.48, 3.92, 28.15], [-10.72, 1.77, 28.01], [-9.75, 4.39, 28.01], [-13.25, 0.85, 27.77], [-11.04, 6.76, 27.78], [0.27, 2.89, 27.33], [1.51, 6.19, 27.33], [-10.82, 3.3, 26.16], [-8.57, 2.43, 26.17], [0.17, 4.81, 25.66], [-13.03, 2.63, 25.6], [-12.04, 5.27, 25.6], [-9.31, 4.96, 25.15], [-10.79, 1.02, 25.21], [-10.75, 7.11, 24.93], [-13.27, 0.4, 24.95], [-13.23, 4.19, 23.74], [-11.02, 3.33, 23.6], [-8.47, 2.35, 23.25], [-9.19, 6.91, 23.1], [-8.24, 9.52, 23.18], [-11.7, 5.92, 22.83], [-13.27, 1.89, 22.76], [-10.66, 1.32, 22.46], [-9.45, 4.63, 22.41], [-9.35, 8.5, 21.21], [-13.29, 4.34, 21.16], [-10.88, 3.14, 20.53], [-9.05, 1.01, 20.73], [-8.12, 3.66, 20.67], [-11.65, 0.26, 20.44], [-9.22, 6.19, 20.38], [-13.1, 2.22, 20.14], [-11.49, 5.41, 20.03]], "relaxed_positions_A": [[-11.22, 3.91, 7.33], [-9.35, 2.55, 8.24], [-11.22, 0.89, 8.6], [-9.35, 3.47, 10.52], [-11.22, 0.02, 11.16], [-9.35, 1.56, 11.89], [-11.19, 4.1, 13.57], [-9.32, 2.55, 14.34], [-11.18, 1.0, 15.03], [-9.27, 3.51, 16.74], [-11.26, 0.21, 17.43], [-9.82, 1.97, 18.55], [-11.22, 8.92, 7.33], [-9.35, 7.56, 8.24], [-11.22, 5.89, 8.6], [-9.35, 8.47, 10.52], [-11.22, 5.03, 11.16], [-9.35, 6.57, 11.89], [-11.18, 9.09, 13.6], [-9.31, 7.59, 14.35], [-11.2, 6.06, 14.9], [-9.27, 8.48, 16.82], [-11.12, 5.1, 17.13], [-9.16, 6.35, 17.92], [-7.48, 3.91, 7.33], [-5.61, 2.55, 8.24], [-7.48, 0.89, 8.6], [-5.61, 3.47, 10.52], [-7.48, 0.02, 11.16], [-5.61, 1.56, 11.89], [-7.47, 4.07, 13.58], [-5.63, 2.39, 14.22], [-7.52, 0.88, 15.1], [-5.55, 3.24, 16.49], [-3.65, 9.95, 17.42], [-5.59, 1.4, 18.16], [-7.48, 8.92, 7.33], [-5.61, 7.56, 8.24], [-7.48, 5.89, 8.6], [-5.61, 8.47, 10.52], [-7.48, 5.03, 11.16], [-5.61, 6.57, 11.89], [-7.41, 9.07, 13.7], [-5.58, 7.44, 14.16], [-7.4, 6.0, 14.95], [-5.7, 8.69, 17.54], [-7.28, 4.86, 17.1], [-5.34, 5.42, 18.62], [-3.75, 3.91, 7.33], [-1.88, 2.55, 8.24], [-3.74, 0.89, 8.6], [-1.87, 3.47, 10.52], [-3.74, 0.02, 11.16], [-1.87, 1.56, 11.89], [-3.78, 4.03, 13.54], [-1.89, 2.56, 14.28], [-3.73, 0.83, 15.12], [-1.67, 3.26, 16.66], [-0.26, 9.66, 17.42], [-1.58, 1.22, 18.75], [-3.75, 8.92, 7.33], [-1.88, 7.56, 8.24], [-3.74, 5.89, 8.6], [-1.87, 8.47, 10.52], [-3.74, 5.03, 11.16], [-1.87, 6.57, 11.89], [-3.78, 9.02, 13.68], [-1.89, 7.48, 14.29], [-3.78, 5.9, 14.97], [-2.06, 8.16, 16.73], [-3.55, 4.62, 17.05], [-1.88, 6.17, 18.09], [-0.01, 3.91, 7.33], [-13.09, 2.55, 8.24], [-0.01, 0.89, 8.6], [-13.09, 3.47, 10.52], [-0.01, 0.02, 11.16], [-13.08, 1.56, 11.89], [0.02, 4.08, 13.53], [-13.07, 2.55, 14.29], [-0.03, 0.98, 14.97], [-12.99, 3.61, 16.62], [-11.23, 9.84, 17.15], [-13.21, 1.54, 17.92], [-0.01, 8.92, 7.33], [1.86, 7.56, 8.24], [-0.01, 5.89, 8.6], [1.86, 8.47, 10.52], [-0.01, 5.03, 11.16], [1.86, 6.57, 11.89], [-0.01, 9.05, 13.61], [1.87, 7.57, 14.29], [0.03, 5.99, 14.89], [1.77, 8.48, 16.82], [0.03, 4.96, 17.12], [1.89, 6.46, 18.19], [-6.0, 1.47, 30.99], [-3.84, 0.65, 31.11], [2.42, 9.7, 30.54], [-2.01, 4.16, 30.62], [-1.02, 6.79, 30.62], [1.73, 6.45, 29.96], [0.28, 2.57, 29.96], [0.31, 8.6, 30.02], [-2.18, 1.91, 30.02], [-11.03, 9.11, 28.79], [-6.35, 1.59, 28.53], [-3.79, 0.6, 28.19], [1.71, 8.45, 28.05], [-1.05, 1.06, 28.05], [-0.82, 7.53, 27.81], [-2.35, 3.43, 27.82], [-2.24, 9.57, 27.38], [-4.75, 2.87, 27.38], [1.61, 9.98, 26.21], [-11.08, 9.12, 26.22], [-6.09, 1.48, 25.7], [-0.6, 9.32, 25.64], [-3.35, 1.95, 25.65], [-0.62, 1.65, 25.22], [1.63, 7.68, 25.26], [-2.08, 3.8, 24.95], [-0.84, 7.08, 24.95], [-4.52, 0.86, 23.78], [1.42, 10.0, 23.73], [-10.98, 9.06, 23.25], [-0.52, 3.59, 23.16], [0.51, 6.18, 23.17], [-3.01, 2.55, 22.82], [-0.8, 8.52, 22.77], [1.84, 8.0, 22.5], [-0.76, 1.3, 22.53], [-0.63, 5.18, 21.24], [-4.66, 0.85, 21.27], [1.55, 9.79, 20.89], [-11.51, 7.72, 20.67], [-14.47, 0.37, 20.68], [0.86, 6.97, 20.44], [-0.62, 2.88, 20.47], [-0.53, 8.95, 19.83], [-3.06, 2.22, 20.29], [-8.49, 8.15, 30.99], [-6.33, 7.32, 31.11], [-3.81, 6.36, 30.54], [-8.23, 0.82, 30.62], [-7.25, 3.45, 30.62], [-4.5, 3.11, 29.96], [-2.22, 9.24, 29.96], [-5.91, 5.26, 30.02], [-4.67, 8.58, 30.02], [-2.31, 5.77, 28.79], [-8.84, 8.27, 28.53], [-6.28, 7.28, 28.19], [-4.52, 5.12, 28.05], [-3.54, 7.74, 28.05], [-7.04, 4.2, 27.81], [-8.57, 0.1, 27.82], [-8.47, 6.24, 27.38], [-7.24, 9.54, 27.38], [-4.62, 6.65, 26.21], [-2.36, 5.78, 26.22], [-8.58, 8.16, 25.7], [-6.83, 5.98, 25.64], [-5.84, 8.62, 25.65], [-3.1, 8.34, 25.25], [-4.59, 4.37, 25.2], [-8.26, 0.44, 25.02], [-7.04, 3.72, 24.97], [-7.0, 7.58, 23.8], [-4.76, 6.75, 23.67], [-2.22, 5.81, 23.2], [-6.7, 0.21, 23.17], [-5.74, 2.86, 23.12], [-5.5, 9.39, 22.98], [-6.98, 5.28, 22.86], [-4.43, 4.72, 22.47], [-3.18, 8.0, 22.35], [-6.89, 1.72, 21.26], [-7.03, 7.75, 21.3], [-4.54, 6.75, 20.78], [-2.87, 4.5, 20.71], [-1.85, 7.05, 20.47], [-5.37, 3.36, 20.24], [-3.14, 9.43, 20.31], [-6.79, 5.55, 20.44], [-5.45, 8.81, 19.82], [0.23, 4.81, 30.99], [-12.56, 3.98, 31.11], [-10.04, 3.02, 30.54], [-10.73, 7.5, 30.62], [-13.48, 0.11, 30.62], [-6.99, 9.79, 29.96], [-8.44, 5.91, 29.96], [-12.14, 1.92, 30.02], [-10.9, 5.25, 30.02], [-8.54, 2.43, 28.79], [-0.12, 4.93, 28.53], [-12.51, 3.94, 28.19], [-10.74, 1.78, 28.05], [-9.77, 4.4, 28.05], [-13.27, 0.86, 27.81], [-11.07, 6.77, 27.82], [0.25, 2.9, 27.38], [1.48, 6.21, 27.38], [-10.85, 3.31, 26.21], [-8.59, 2.45, 26.22], [0.14, 4.82, 25.7], [-13.05, 2.64, 25.64], [-12.07, 5.28, 25.65], [-9.33, 4.96, 25.18], [-10.83, 1.03, 25.25], [-10.75, 7.12, 24.99], [-13.29, 0.4, 24.99], [-13.26, 4.21, 23.8], [-11.04, 3.35, 23.62], [-8.49, 2.36, 23.28], [-9.19, 6.9, 23.13], [-8.26, 9.52, 23.2], [-11.73, 5.96, 22.91], [-13.32, 1.88, 22.87], [-10.67, 1.32, 22.5], [-9.43, 4.63, 22.46], [-9.36, 8.53, 21.2], [-13.3, 4.29, 21.27], [-10.87, 3.09, 20.6], [-9.06, 1.0, 20.74], [-8.15, 3.67, 20.71], [-11.67, 0.28, 20.44], [-9.18, 6.24, 20.37], [-13.11, 2.23, 20.16], [-11.39, 5.39, 20.48]], "largest_force_eV_per_A": 0.032}, "notes_on_the_results": {"warnings": ["The joined cell has rearranged, moving an atom of Se in CuSe₂ by 1.3 Å, and another search could end elsewhere.", "The crystals have begun to react or mix, and the values include that. These atoms have lost at least half of their shortest bonds to their own crystal, and are bonded to the other: 1 Se of CuSe₂ (from Cu to Si)."]}, "run_times": ["structure search with the learned potential PET-MAD and D3 (231 atoms): 412 s on 16 vCPUs (AMD EPYC).", "r²SCAN+rVV10 relaxation of a slab in our DFT code, 3 runs (96 to 231 atoms): 196 to 1,616 s each on 16 vCPUs (AMD EPYC, Intel Xeon).", "r²SCAN+rVV10 single point of a slab in our DFT code, 3 runs (96 to 231 atoms): 190 to 842 s each on 16 vCPUs (Intel Xeon)."]}